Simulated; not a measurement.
{"formula": "Rb8H3Cl4F", "space_group": "R-3m", "property": "relaxed structure and formation energy", "method": {"name": "r²SCAN+rVV10", "program": "dft"}, "notes": ["A learned potential took the relaxation's first steps, and DFT finished it. No distortion of lower symmetry was looked for, except any that an order of spins or orbitals brings, so the crystal may be unstable against one.", "The hull is built from a list of measured and predicted phases of these elements, in the same method. Most of those were relaxed by a learned potential and then loosely by DFT, which in a few left the potential's cell as it was.", "A label such as Rb1 counts that element's sites, in the structure's order.", "The formation energy is relative to bcc Rb, H₂ molecules, Cl₂ molecules and F₂ molecules.", "Our list of phases has no other structure of this formula, so none was compared.", "The gap in r²SCAN+rVV10 is typically 20 to 30% too narrow, by our tests."], "caution": "Some of these results are doubtful; see the notes after them.", "structure": {"cell": {"a": 8.746, "c": 21.643}, "sites": [["Rb", "6c", 0, 0, 0.2413], ["Rb", "18h", 0.1629, 0.8371, 0.5732], ["H", "9d", 0.5, 0, 0.5], ["Cl", "3a", 0, 0, 0], ["Cl", "9e", 0.5, 0, 0], ["F", "3b", 0, 0, 0.5]], "relaxed_in": "r²SCAN+rVV10", "before_relaxation": {"source": "a calculated one from the Alexandria database", "space_group": "R-3m", "cell": {"a": 8.956, "c": 22.157}, "sites": [["Rb", "6c", 0, 0, 0.2424], ["Rb", "18h", 0.1637, 0.8363, 0.5746], ["H", "9d", 0.5, 0, 0.5], ["Cl", "3a", 0, 0, 0], ["Cl", "9e", 0.5, 0, 0], ["F", "3b", 0, 0, 0.5]]}}, "values": {"formation_energy_eV_per_atom": -1.589, "energy_above_hull_meV_per_atom": 21, "cohesive_energy_eV_per_atom": 2.83, "band_gap_eV": 4.07, "density_g_per_cm3": 2.94, "volume_Å3_per_atom": 29.87, "magnetic_order": "none", "dimensions_of_bonding": 3, "is_polar": false, "nearest_neighbours_Å": {"Rb–F": 2.93, "Rb–H": 3.0, "Rb–Cl": 3.21}, "neighbours": {"Rb1": "3 H at 3.00 Å and 3 Cl at 3.22 Å [RbH₃Cl₃ octahedron, uneven bonds, angles 86 to 94°]", "Rb2": "1 F at 2.93 Å, 2 H at 3.01 Å and 3 Cl (2 at 3.21 and 1 at 3.28 Å) [RbFH₂Cl₃ octahedron, uneven bonds, angles 85 to 95°]", "H": "6 Rb (2 at 3.00 and 4 at 3.01 Å)", "Cl1": "6 Rb at 3.28 Å", "Cl2": "6 Rb (4 at 3.21 and 2 at 3.22 Å)", "F": "6 Rb at 2.93 Å"}, "lowest_mixture_of_other_formulas": [{"formula": "RbCl", "space_group": "Pm-3m", "share_of_atoms": 0.5, "formation_energy_eV_per_atom": -2.282, "structure_is_from": "the Materials Project"}, {"formula": "RbH", "space_group": "Fm-3m", "share_of_atoms": 0.375, "formation_energy_eV_per_atom": -0.279, "structure_is_from": "the Materials Project"}, {"formula": "RbF", "space_group": "Fm-3m", "share_of_atoms": 0.125, "formation_energy_eV_per_atom": -2.916, "structure_is_from": "the Materials Project"}], "energy_above_that_mixture_meV_per_atom": 21}, "notes_on_the_results": {"notes": ["The RbCl in the mixture lies 5 meV per atom below its usual form, which is in space group Fm-3m (COD 9009736).", "No moments survive from a start with parallel spins.", "Whether the band gap is direct is left open, since the calculated cell is nearly 4 copies of a smaller one, whose bands it folds together."], "on_the_method": {"known_error": "On compounds with a large volume per atom in our tests, it missed measured formation enthalpies by 0.06 eV per atom and volumes by 1.7% on average. Its competing phases and elements may have used any of our builds. Put on one zero, their energies agreed within 0.13 meV per atom in nine of ten, but about one magnetic run in fifty ended in another state."}}, "run_times": {"relaxation_and_ground_state": ["The learned potential PET-MAD, first guess at the structure, which DFT may not use (16 atoms): 15 s on 4 vCPUs (AMD EPYC).", "r²SCAN+rVV10 single point (16 atoms, 3×3×3 k-mesh, spin-polarised): 9 s on 4 vCPUs (AMD EPYC).", "r²SCAN+rVV10 relaxation, 2 runs (16 atoms): 9 s (108 k-points, 2 steps) and 18 s (3×3×3 k-mesh, 6 steps) on 16 vCPUs (Intel Xeon).", "r²SCAN+rVV10 single point with band energies (16 atoms, 3×3×3 k-mesh, bands at 37 k-points): 9 s on 16 vCPUs (Intel Xeon).", "r²SCAN+rVV10 single point with band energies (16 atoms, 3×3×3 k-mesh, bands at 12 k-points): 7 s on 4 vCPUs (AMD EPYC).", "Together these used 12 vCPU-minutes."]}}